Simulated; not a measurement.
{"formula": "Ca2UN3", "space_group": "Immm", "property": "effective masses", "method": {"name": "r²SCAN without spin–orbit coupling or phonons, as the bare bands' conductivity masses, averaged over each edge's carriers at 300 K", "program": "The DFT code and BoltzTraP2 26.3.1", "known_error": "We have no test on magnets or on bands as narrow as its holes', whose masses depend strongly on the functional, and whose real carriers often hop as small polarons."}, "notes": ["A carrier's mass is the harmonic mean over directions.", "The distance to the next band is the least at one k-point, among the states within 0.1 eV of the edge.", "The masses are averaged over magnetic domains.", "The moments are held in their order, which a real crystal may have lost at 300 K. Another order, even of nearly the same energy, can halve or double a heavy mass.", "In reality an actinide's 5f bands are much changed by spin–orbit coupling and by correlation, which are left out, so the figures for any edge that is made of them are only a rough guide.", "The remaining notes are on the crystal's structure and ground state.", "A partly filled 5f shell has several states in r²SCAN, and a calculation can end in one that is up to 0.1 eV per atom above the lowest, with another gap and another ranking of the magnetic orders. In our tests against measurement, r²SCAN bound U₂N₃ too strongly, by 0.12 to 0.15 eV per atom, though it had UN's formation energy right.", "The ground state's moments on uranium are the spins alone, without the orbital moments that spin–orbit coupling brings. The real moments on uranium, and their order, may be quite different, or they may vanish.", "r²SCAN puts the filled 5f levels of uranium too high and the empty ones too low, so the real gap may be much wider than r²SCAN's.", "With spin–orbit coupling a gap in r²SCAN is usually too narrow, so it needn't be nearer the real one than the gap without.", "r²SCAN can choose the wrong magnetic order, or give one to a crystal that really has none."], "caution": "Some of these results are doubtful; see the notes after them.", "values": {"electron_mass_mₑ": 1.4, "electron_masses_by_direction_mₑ": {"along a": 1.1, "along b": 1.2, "along c": 2.1}, "electron_density_of_states_mass_mₑ": 2.1, "effective_density_of_conduction_states_at_300_K_per_cm3": 7.4e+19, "distance_to_the_next_conduction_band_of_its_spin_eV": 0.32, "hole_mass_mₑ": 14, "hole_masses_by_direction_mₑ": {"along b": 9.2, "along c": 15, "along a": 27}, "hole_density_of_states_mass_mₑ": 12, "effective_density_of_valence_states_at_300_K_per_cm3": 1.1e+21, "distance_to_the_next_valence_band_of_its_spin_eV": 0.9}, "structure": {"cell": {"a": 3.511, "b": 4.832, "c": 10.488}, "sites": [["Ca", "4i", 0, 0, 0.3339], ["U", "2a", 0, 0, 0], ["N", "2d", 0.5, 0, 0.5], ["N", "4j", 0.5, 0, 0.1374]], "relaxed_in": "r²SCAN", "starting_structure": "a calculated one from the Open Quantum Materials Database"}, "ground_state": {"method": "r²SCAN", "program": "dft", "energy_above_hull_meV_per_atom": 25, "magnetic_order": "antiferromagnetic"}, "notes_on_the_results": {"notes": ["The gap of these bands, 0.96 eV, is well under HSE06's, 2.38, so their edges may be other states than the real ones, or have other shapes.", "The magnetic cell is twice as large as the crystal's primitive cell. That folds the bands, so the next band can be the same one, brought from another wavevector.", "The remaining notes are on the crystal's structure and ground state.", "The crystal lies 25 meV per atom above another structure of this formula, one built by analogy with a form of Nd₂UN₃, in space group Fddd."]}, "run_times": {"this_property": ["r²SCAN single point with band energies, 5 runs (12 atoms, 288 k-points, spin-polarised): from 14 s to 36 s (both of those: bands at 320 k-points) on 16 vCPUs, summing to 1.9 min.", "BoltzTraP2, band interpolation and Boltzmann transport (12 atoms, 8 bands, 609 irreducible k-points): 7 s on 4 vCPUs (AMD EPYC).", "Together these used 31 vCPU-minutes."]}}